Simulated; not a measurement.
{"formula": "KSrNb2O6F", "space_group": "Immm", "property": "Seebeck coefficient against doping and temperature", "of": {"carriers": "electrons"}, "method": {"name": "Boltzmann equation at a constant relaxation time, on r²SCAN's bands with spin–orbit coupling", "program": "The DFT code and BoltzTraP2 26.3.1", "known_error": "In our only tests with gaps over 1 eV in r²SCAN, on three oxides and TiCoSb, whose gaps reach 2.2 eV, it fell short of all 14 measured coefficients, typically by a third. Our checks add no k-points between the lines that a note describes, so a value can occasionally be off by several times what they show, above all where many bands cross near an edge, as in a supercell."}, "notes": ["Each mass is that of one parabolic band with as many electrons and the same conductivity or Seebeck coefficient.", "While one sign of carrier conducts, the coefficient depends on how the relaxation time changes with energy, and not on its length. The second set of values has scattering in proportion to the density of states, which in doped crystals missed measurements by more, nearly always falling short, and sometimes had the wrong sign.", "The highest power factor is sought among the dopings of 10¹⁷ to 10²¹ per cm³ that give the coefficient the carriers' own sign, and leave the Fermi level within 0.5 eV of the gap.", "Doping only moves the Fermi level in the static crystal's bands, which is crude at 10²¹ per cm³. Phonon drag and polarons are left out, and whether the crystal can be so doped or so heated isn't calculated.", "The remaining notes are on the crystal's structure and ground state.", "The gap in r²SCAN is typically 20 to 30% too narrow, by our tests."], "caution": "Some of these results are doubtful; see the notes after them.", "values": {"net_doping_per_cm3": [1e+18, 1e+19, 1e+20, 1e+21], "seebeck_coefficient_microvolt_per_K": {"300 K": [-530, -333, -144, -21], "600 K": [-599, -400, -204, -42], "900 K": [-636, -437, -240, -63]}, "seebeck_coefficient_with_scattering_by_density_of_states_microvolt_per_K": {"300 K": [-500, -304, -130, -15], "600 K": [-582, -384, -192, -33], "900 K": [-622, -424, -228, -50]}, "seebeck_coefficient_by_axis_microvolt_per_K": {"a": {"300 K": [-530, -333, -144, -21], "600 K": [-599, -400, -204, -43], "900 K": [-636, -437, -240, -63]}, "b": {"300 K": [-530, -333, -144, -20], "600 K": [-599, -400, -204, -42], "900 K": [-636, -437, -240, -63]}, "c": {"300 K": [null, null, null, null], "600 K": [null, null, null, null], "900 K": [null, null, null, null]}}, "conductivity_over_relaxation_time_1e18_per_ohm_m_s": {"300 K": [0.048, 0.48, 4.7, 39], "600 K": [0.046, 0.46, 4.6, 39], "900 K": [0.045, 0.44, 4.4, 38]}, "conductivity_over_relaxation_time_by_axis_1e18_per_ohm_m_s": {"a": {"300 K": [0.072, 0.72, 7.1, 59], "600 K": [0.069, 0.69, 6.8, 58], "900 K": [0.066, 0.66, 6.6, 57]}, "b": {"300 K": [0.073, 0.73, 7.1, 59], "600 K": [0.07, 0.7, 6.9, 59], "900 K": [0.067, 0.67, 6.6, 57]}, "c": {"300 K": [null, null, null, null], "600 K": [null, null, null, null], "900 K": [null, null, null, null]}}, "fermi_level_above_the_conduction_band_bottom_eV": {"300 K": [-0.1, -0.04, 0.04, 0.33], "600 K": [-0.25, -0.13, 0.01, 0.33], "900 K": [-0.41, -0.23, -0.03, 0.32]}, "conductivity_mass_in_electron_masses": {"300 K": [0.58, 0.58, 0.6, 0.71], "600 K": [0.61, 0.61, 0.62, 0.72], "900 K": [0.63, 0.63, 0.64, 0.74]}, "seebeck_mass_in_electron_masses": {"300 K": [1.3, 1.3, 1.2, 0.69], "600 K": [1.1, 1.1, 1.1, 0.71], "900 K": [1.0, 1.0, 0.97, 0.71]}, "highest_power_factor_over_relaxation_time_1e10_W_per_m_K2_s": {"300 K": 9.9, "600 K": 20, "900 K": 29}, "doping_at_that_power_factor_per_cm3": {"300 K": 8e+19, "600 K": 2e+20, "900 K": 2e+20}, "seebeck_coefficient_at_that_power_factor_microvolt_per_K": {"300 K": -159, "600 K": -166, "900 K": -169}, "gap_of_these_bands_eV": 2.41}, "structure": {"cell": {"a": 3.861, "b": 7.682, "c": 22.413}, "sites": [["K", "4i", 0, 0, 0.2351], ["Sr", "2a", 0, 0, 0], ["Sr", "2d", 0.5, 0, 0.5], ["Nb", "8l", 0, 0.2529, 0.3929], ["O", "4i", 0, 0, 0.4091], ["O", "4j", 0.5, 0, 0.0794], ["O", "8l", 0, 0.248, 0.0847], ["O", "8l", 0, 0.2743, 0.3146], ["F", "4h", 0, 0.2321, 0.5]], "relaxed_in": "r²SCAN", "starting_structure": "a measured one from the Crystallography Open Database"}, "ground_state": {"method": "r²SCAN", "program": "dft", "energy_above_hull_meV_per_atom": 1, "magnetic_order": "none"}, "notes_on_the_results": {"notes": ["The bands have a gap of 2.41 eV, against a gap of 2.41 eV without spin–orbit coupling.", "Within 0.3 eV of their bottom, the conduction bands have minima at Γ (one valley) and at the zone-boundary point k = (0, 0, 1) (one valley, 0.03 eV higher). Here k is in the reciprocal axes of the conventional cell. Valleys with a barrier of under 15 meV between them count as one. Where two bands cross, the interpolation can make the crossing look like a valley.", "The sums count the calculated bands' states within 1.2 eV of the band edges, with BoltzTraP2's limit on the Fermi function's argument (fd._FD_XMAX) set to 60. For the second set, our script finds the mean squared velocity at each energy in bins of 0.005 meV, on up to eight randomly shifted k-meshes.", "BoltzTraP2 interpolated the bands from 462 k-points that symmetry leaves distinct, and misses further points near the edges by about 1 meV. The crystal's lattice planes lie up to 11.2 Å apart, so each k-point near a band edge was put on a line of 16 across the zone, at right angles to those planes. As a check, the sums were repeated with lines of half as many, and with a Fourier series that is smoother from one line to the next, each time with other random shifts. That changes the given tables of Seebeck coefficients and conductivities by 4% or less, with a coefficient's size taken as at least 86 μV/K and at most 500. Any that it changes by over 5%, or doesn't give, is null, as is an axis's coefficient wherever its conductivity is. So is any mass or power factor that rests on one, or itself changes by over 10%, or whose best doping isn't settled.", "The values without an axis are for grains of all orientations side by side. It can conduct under 5% as well along c as it does at best, so the coefficient there is of little use."]}, "run_times": {"this_property": ["r²SCAN+SOC single point with band energies, 3 runs (22 atoms, 36 k-points): from 25 s (bands at 32 k-points) to 63 s (bands at 107 k-points) on 16 vCPUs (AMD EPYC), summing to 2.0 min.", "r²SCAN+SOC single point with band energies, 2 runs (22 atoms, 36 k-points, bands at 152 k-points): 92 s to 2.8 min each on 16 vCPUs (Intel Xeon).", "BoltzTraP2, band interpolation and Boltzmann transport, 3 runs (22 atoms, 9 bands): from 11 s (254 irreducible k-points) to 16 s (462 irreducible k-points) on 4 vCPUs (Intel Xeon), summing to 41 s.", "BoltzTraP2, band interpolation and search for valleys (22 atoms, 9 bands, 164 irreducible k-points): 3 s on 4 vCPUs (AMD EPYC).", "Together these used 1.8 vCPU-hours."]}}